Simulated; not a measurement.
{"formula": "La5Se5S", "space_group": "C2/m", "property": "electric field gradients and quadrupole couplings", "method": {"name": "r²SCAN+rVV10", "program": "dft", "known_error": "In our tests on 74 crystals, 83 quadrupole couplings of various elements lay typically 10% from the measured ones, and within 25% four times in five, though small ones can be far off."}, "notes": ["The gradients are for atoms at rest. Vzz is the tensor's principal value of largest size. A coupling is the size of eQVzz/h, for the isotope's tabulated quadrupole moment Q (Stone, IAEA, INDC(NDS)-0833, 2021). A site's number counts its element's sites in the structure's order."], "caution": "Some of these results are doubtful; see the notes after them.", "structure": {"cell": {"a": 13.545, "b": 6.009, "c": 8.491, "beta": 108.33}, "sites": [["La", "2a", 0, 0, 0], ["La", "4i", 0.3384, 0, 0.6695], ["La", "4i", 0.3424, 0, 0.1699], ["Se", "2d", 0, 0.5, 0.5], ["Se", "4i", 0.1689, 0, 0.8355], ["Se", "4i", 0.1698, 0, 0.3331], ["S", "2b", 0, 0.5, 0]], "relaxed_in": "r²SCAN+rVV10", "starting_structure": "a calculated one from the Alexandria database"}, "values": {"sites": {"La1": {"Vzz_1e21_V_per_m2": 1.71, "asymmetry": 0.81, "Vzz_axis": "along b (towards a neighbouring S)", "isotope": "139La", "quadrupole_coupling_size_MHz": 8.51, "highest_NQR_line_MHz": 1.7}, "La2": {"Vzz_1e21_V_per_m2": 1.45, "asymmetry": 0.19, "Vzz_axis": "along its bonds to S and Se", "isotope": "139La", "quadrupole_coupling_size_MHz": 7.23, "highest_NQR_line_MHz": 1.54}, "La3": {"Vzz_1e21_V_per_m2": -2.33, "asymmetry": 0.7, "Vzz_axis": "towards a neighbouring Se", "isotope": "139La", "quadrupole_coupling_size_MHz": 11.6, "highest_NQR_line_MHz": 2.36}, "Se1": {"Vzz_1e21_V_per_m2": 1.58, "asymmetry": 0.5}, "Se2": {"Vzz_1e21_V_per_m2": -1.12, "asymmetry": 0.81}, "Se3": {"Vzz_1e21_V_per_m2": 1.26, "asymmetry": 0.04}, "S": {"Vzz_1e21_V_per_m2": 0.87, "asymmetry": 0.87, "isotope": "33S", "quadrupole_coupling_size_MHz": 1.46, "highest_NQR_line_MHz": 0.815}}}, "ground_state": {"method": "r²SCAN+rVV10", "program": "dft", "energy_above_hull_meV_per_atom": 45, "magnetic_order": "none"}, "notes_on_the_results": {"notes": ["At La1, a coarser mesh of k-points changes the gradient by 13%.", "At La2, a coarser mesh of k-points changes the gradient by 13%.", "At Se1, Se2, Se3 and S, a coarser mesh of k-points may change the gradient by up to a quarter, or by 0.04 × 10²¹ V/m² where it is small.", "Where the asymmetry is near 1, Vzz's sign and axis say little."]}, "run_times": {"this_property": ["r²SCAN+rVV10 single point with electric field gradients, 2 runs (11 atoms): 20 s (288 k-points) and 30 s (576 k-points) on 16 vCPUs (AMD EPYC)."]}}